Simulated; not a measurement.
{"material": "amorphous SiO₂/largely crystalline HfO₂ with an oxide layer of 50% Ba and 50% Ca", "family": "dipole layers between amorphous silica and largely crystalline hafnia", "design": {"dopant": "Ca", "codopant": "Ba", "share": 50}, "added_cations_1e14_per_cm2": {"Ba": 3.63, "Ca": 3.63}, "method": "Learned potentials made this structure. NEP89 quenched the two films, and PET-MAD relaxed them, and then, with every mass set to 25 u, melted the middle of the stack at 5000 K, held it at 3200 K for 4.5 ps, cooled it to 1400 K in 9 ps and then to 100 K, and relaxed it. r²SCAN at 500 eV (PAW, Γ point, dipole correction) then relaxed it for up to 12 steps, towards 0.12 eV/Å. Atoms tagged 0 stayed where the potentials put them, and those tagged 2 moved as one body. The undoped stacks' and crystalline oxides' values were calculated beforehand in the DFT code, with the same PAW files. A threshold shift is the vacuum step of a blank, which is the same stack with a layer of HfO₂, less this stack's.", "check_against_measurements": "This method missed its check: for six elements, differences between mean shifts were 0.32 V off, where 0.25 was allowed and predicting no change gives 0.44. That supports a large change's direction, and not its size. The other quantities are unchecked. No measured shift was compared for Ba. No measured shift was compared for Ca.", "limits": "There is no silicon channel, gate metal or fixed charge, and the layer was put at the interface by hand. The potentials have no explicit long-range electrostatics. PET-MAD's energies favour large dipoles more than r²SCAN's do, so it probably exaggerates differences between layers. The slab's free faces can set its gap. The melt's height is fixed by an assumed volume for each oxide, which the added thickness mostly repeats.", "note": "This is one small glass. Its step scatters from glass to glass by 0.6 to 1.2 V, depending on the layer, so only the mean of many is a prediction. A state's shares are as the DFT code divides it among the atoms, and another division would give other shares.", "zero_of_the_shifts": "The blank only adds HfO₂ to HfO₂, which should shift nothing, yet its vacuum step lies 0.26 ± 0.05 V from that of the stack with no layer, for an unknown cause. So the zero of these shifts is unsure by about that much, and those from the blank were mostly more negative than the measured ones.", "threshold_shift_of_all_cells_V": {"mean": -1.093, "standard_error": 0.077, "cells": 128, "mean_from_the_stack_with_no_layer": -0.828}, "r2SCAN": {"vacuum_step_hafnia_less_silica_eV": -2.047, "slab_gap_eV": 3.705, "highest_filled_state_shares": {"Si": 0.04, "O": 0.92, "Hf": 0.0, "Ca": 0.0, "Ba": 0.04}, "lowest_empty_state_shares": {"Si": 0.0, "O": 0.41, "Hf": 0.58, "Ca": 0.01, "Ba": 0.01}, "threshold_shift_V": 1.196, "largest_force_left_eV_per_angstrom": 0.106, "dopants": {"Ba": {"effective_coordination_number": 4.94, "oxygen_bond_angstrom": 2.687, "share_of_its_oxygens_on_Si": 0.65, "share_of_its_oxygens_on_Hf": 0.45}, "Ca": {"effective_coordination_number": 5.19, "oxygen_bond_angstrom": 2.334, "share_of_its_oxygens_on_Si": 0.59, "share_of_its_oxygens_on_Hf": 0.59}}, "Si_O_Si_bridges": 41, "oxygens_on_one_Si": 14, "O_O_bonds": 0}, "structure_from_the_learned_potentials": {"cell_angstrom": [10.5, 10.5, 29.0], "elements": "Si O Si O O O O O O Si O O O O Si Si O Si O Si O O O O Si O Si Si O O Si O O Si Si Si O O O Si O Si O O O Si Si Si Si O O O O O O O O O O O Si Si O O Si O O Si O O O O O O O Hf Hf O O Hf O O O Hf O O Hf O Hf O O Hf O Hf O O Hf Hf O O Hf O O Hf O O O O Hf Hf Hf O O O O O Hf O Hf O O O O O O O O Hf Hf O O O Hf Hf Hf O O O O O O Hf Hf O O O O Ca Ca O O O Ba O Ca Ba Ca Ba Ba O", "tags": "0001010000110101000111100111100111110110010100100001100100011101111000111121211111212121212121111122121121212222111221222221121112212212122212221111111111111111", "positions_angstrom": [[9.522, 5.212, 6.317], [1.116, 10.161, 7.527], [8.882, 2.516, 6.31], [2.713, 9.603, 11.847], [2.77, 6.05, 5.484], [6.474, 10.417, 12.32], [8.828, 3.955, 5.533], [6.67, 3.954, 8.883], [2.35, 8.626, 5.602], [1.227, 9.735, 5.938], [1.8, 0.26, 14.041], [7.57, 2.191, 13.039], [7.623, 1.512, 6.043], [4.663, 8.155, 10.061], [9.323, 7.994, 6.257], [3.409, 4.382, 9.031], [2.025, 3.406, 5.222], [4.542, 7.228, 8.768], [2.175, 1.933, 7.273], [3.278, 0.207, 10.797], [8.279, 0.97, 10.661], [0.915, 1.843, 9.559], [2.922, 1.724, 11.348], [5.944, 7.46, 7.949], [6.15, 8.318, 6.569], [4.836, 0.013, 10.654], [9.019, 5.809, 11.135], [10.142, 7.931, 9.368], [2.748, 0.114, 9.296], [8.635, 5.38, 7.684], [1.447, 2.0, 5.815], [7.075, 9.172, 10.135], [6.145, 2.324, 10.875], [5.423, 8.465, 13.861], [7.074, 1.295, 11.766], [1.68, 2.666, 10.759], [1.71, 0.561, 5.095], [4.276, 3.063, 9.249], [7.797, 5.435, 12.131], [3.375, 7.465, 6.053], [9.518, 6.581, 5.474], [3.24, 2.569, 16.609], [7.717, 8.217, 6.149], [4.186, 5.747, 9.433], [3.365, 7.484, 7.678], [2.111, 4.739, 6.198], [2.61, 9.526, 13.502], [8.258, 4.146, 8.66], [6.875, 0.624, 7.209], [3.033, 4.495, 7.494], [9.944, 7.774, 7.763], [1.712, 2.867, 16.09], [0.884, 2.931, 12.108], [5.924, 9.937, 6.661], [8.842, 2.826, 7.908], [9.729, 9.467, 9.79], [4.935, 7.755, 5.598], [0.576, 4.932, 6.697], [10.242, 9.147, 5.568], [1.091, 7.546, 9.808], [8.286, 10.146, 9.666], [5.815, 2.656, 9.331], [5.98, 1.523, 8.201], [8.962, 7.049, 10.127], [5.706, 9.167, 11.018], [8.986, 4.398, 10.099], [10.339, 5.627, 12.022], [1.67, 0.915, 8.425], [10.326, 1.927, 5.938], [8.086, 10.448, 8.054], [2.205, 4.106, 10.12], [2.079, 8.056, 13.879], [3.486, 3.896, 17.55], [1.526, 6.051, 16.075], [1.432, 4.673, 23.901], [1.376, 10.42, 18.103], [8.437, 6.118, 22.371], [6.6, 6.623, 18.042], [8.184, 8.758, 19.683], [0.878, 4.542, 17.057], [1.505, 9.337, 16.565], [6.713, 0.836, 18.244], [6.68, 2.282, 21.895], [10.183, 2.398, 19.697], [1.425, 2.229, 23.838], [0.944, 3.741, 18.98], [3.181, 3.525, 23.477], [1.309, 1.192, 20.127], [6.682, 3.532, 23.481], [3.677, 6.65, 18.009], [4.935, 9.923, 23.897], [5.029, 5.098, 18.19], [10.179, 7.525, 21.88], [4.774, 10.334, 18.586], [8.47, 1.093, 20.231], [9.908, 6.136, 18.061], [10.063, 7.338, 19.67], [8.605, 10.282, 18.492], [6.685, 10.252, 22.084], [8.438, 9.93, 23.895], [6.733, 2.31, 19.741], [3.185, 4.996, 22.085], [10.477, 9.151, 18.871], [6.709, 7.463, 19.881], [10.182, 10.251, 22.074], [4.982, 1.112, 20.194], [3.18, 2.275, 21.89], [1.467, 6.725, 20.141], [4.935, 0.866, 22.375], [10.185, 8.779, 23.463], [1.433, 0.863, 22.363], [10.174, 2.279, 21.884], [5.166, 7.172, 14.867], [5.321, 3.696, 19.545], [8.386, 6.266, 20.29], [8.433, 2.237, 23.847], [4.935, 6.114, 22.374], [3.254, 1.272, 17.7], [3.186, 8.777, 23.468], [6.695, 7.53, 21.889], [3.188, 7.523, 21.885], [3.187, 10.248, 22.077], [4.929, 4.675, 23.905], [4.205, 9.552, 14.106], [5.184, 8.797, 19.791], [1.434, 7.482, 23.833], [5.262, 9.224, 16.986], [3.326, 7.566, 19.734], [8.238, 5.017, 17.408], [8.445, 7.486, 23.846], [6.684, 5.002, 22.092], [6.364, 4.308, 16.906], [8.433, 0.87, 22.369], [1.434, 6.109, 22.367], [6.775, 7.97, 16.316], [4.928, 2.232, 23.851], [10.105, 1.129, 18.062], [4.94, 7.483, 23.844], [8.434, 4.68, 23.902], [10.184, 4.996, 22.081], [4.937, 6.248, 20.223], [6.69, 8.78, 23.473], [10.18, 3.526, 23.473], [1.436, 9.923, 23.888], [7.948, 6.384, 15.811], [5.509, 8.088, 12.302], [2.908, 9.418, 19.008], [2.226, 2.28, 13.842], [3.087, 2.76, 19.724], [8.32, 3.478, 19.021], [6.81, 8.981, 14.536], [8.219, 9.256, 16.821], [6.366, 0.929, 15.101], [4.175, 2.378, 15.323], [3.104, 7.754, 16.047], [2.228, 6.621, 11.6], [9.28, 3.391, 12.178], [6.443, 4.945, 14.06], [10.309, 7.778, 15.254], [9.582, 4.085, 16.348]]}, "structure_after_r2SCAN": {"cell_angstrom": [10.5, 10.5, 29.0], "elements": "Si O Si O O O O O O Si O O O O Si Si O Si O Si O O O O Si O Si Si O O Si O O Si Si Si O O O Si O Si O O O Si Si Si Si O O O O O O O O O O O Si Si O O Si O O Si O O O O O O O Hf Hf O O Hf O O O Hf O O Hf O Hf O O Hf O Hf O O Hf Hf O O Hf O O Hf O O O O Hf Hf Hf O O O O O Hf O Hf O O O O O O O O Hf Hf O O O Hf Hf Hf O O O O O O Hf Hf O O O O Ca Ca O O O Ba O Ca Ba Ca Ba Ba O", "tags": "0001010000110101000111100111100111110110010100100001100100011101111000111121211111212121212121111122121121212222111221222221121112212212122212221111111111111111", "positions_angstrom": [[9.522, 5.212, 6.317], [1.116, 10.161, 7.527], [8.882, 2.516, 6.31], [2.716, 9.527, 11.788], [2.77, 6.05, 5.484], [6.531, 10.407, 12.322], [8.828, 3.955, 5.533], [6.67, 3.954, 8.883], [2.35, 8.626, 5.602], [1.227, 9.735, 5.938], [1.788, 0.023, 14.022], [7.587, 2.192, 13.02], [7.623, 1.512, 6.043], [4.624, 8.21, 10.009], [9.323, 7.994, 6.257], [3.419, 4.37, 9.021], [2.025, 3.406, 5.222], [4.542, 7.228, 8.768], [2.175, 1.933, 7.273], [3.278, 0.161, 10.776], [8.29, 0.971, 10.634], [0.892, 1.815, 9.553], [2.879, 1.671, 11.341], [5.944, 7.46, 7.949], [6.15, 8.318, 6.569], [4.847, 0.027, 10.702], [8.975, 5.81, 11.132], [10.137, 7.928, 9.364], [2.782, 0.126, 9.264], [8.635, 5.38, 7.684], [1.447, 2.0, 5.815], [7.078, 9.176, 10.094], [6.149, 2.319, 10.879], [5.445, 8.265, 13.744], [7.103, 1.291, 11.747], [1.664, 2.641, 10.734], [1.71, 0.561, 5.095], [4.286, 3.06, 9.264], [7.746, 5.401, 12.098], [3.375, 7.465, 6.053], [9.518, 6.581, 5.474], [3.27, 2.186, 16.41], [7.717, 8.217, 6.149], [4.191, 5.743, 9.441], [3.365, 7.484, 7.678], [2.111, 4.739, 6.198], [2.641, 9.345, 13.437], [8.258, 4.146, 8.66], [6.875, 0.624, 7.209], [3.033, 4.495, 7.494], [9.944, 7.774, 7.763], [1.724, 2.478, 15.953], [0.876, 2.933, 12.079], [5.924, 9.937, 6.661], [8.842, 2.826, 7.908], [9.738, 9.465, 9.8], [4.935, 7.755, 5.598], [0.576, 4.932, 6.697], [10.242, 9.147, 5.568], [1.089, 7.546, 9.794], [8.298, 10.146, 9.651], [5.825, 2.652, 9.33], [5.98, 1.523, 8.201], [8.958, 7.053, 10.13], [5.715, 9.159, 10.969], [8.997, 4.404, 10.103], [10.277, 5.694, 12.083], [1.67, 0.915, 8.425], [10.326, 1.927, 5.938], [8.086, 10.448, 8.054], [2.203, 4.072, 10.094], [2.151, 7.838, 13.721], [3.54, 3.494, 17.37], [1.59, 5.622, 15.773], [1.497, 4.26, 23.666], [1.425, 9.994, 17.838], [8.502, 5.705, 22.135], [6.673, 6.204, 17.806], [8.245, 8.336, 19.459], [0.91, 4.194, 16.852], [1.461, 8.85, 16.357], [6.784, 0.42, 18.005], [6.745, 1.869, 21.66], [10.255, 1.982, 19.453], [1.49, 1.816, 23.603], [1.002, 3.34, 18.766], [3.246, 3.112, 23.242], [1.373, 0.783, 19.903], [6.747, 3.119, 23.246], [3.724, 6.226, 17.788], [5.0, 9.51, 23.662], [5.093, 4.678, 17.975], [10.244, 7.112, 21.644], [4.831, 9.909, 18.378], [8.536, 0.68, 20.0], [9.965, 5.72, 17.814], [10.122, 6.931, 19.437], [8.685, 9.855, 18.269], [6.75, 9.839, 21.849], [8.503, 9.517, 23.66], [6.814, 1.889, 19.497], [3.25, 4.583, 21.85], [10.543, 8.766, 18.705], [6.772, 7.046, 19.648], [10.247, 9.838, 21.838], [5.054, 0.701, 19.967], [3.245, 1.862, 21.654], [1.522, 6.323, 19.909], [5.0, 0.453, 22.14], [10.25, 8.366, 23.228], [1.498, 0.45, 22.127], [10.239, 1.866, 21.648], [5.18, 6.905, 14.647], [5.408, 3.279, 19.315], [8.449, 5.852, 20.054], [8.498, 1.824, 23.612], [5.0, 5.701, 22.139], [3.32, 0.859, 17.456], [3.251, 8.364, 23.232], [6.76, 7.117, 21.653], [3.254, 7.11, 21.65], [3.252, 9.835, 21.842], [4.994, 4.262, 23.67], [4.233, 9.349, 14.029], [5.236, 8.377, 19.584], [1.5, 7.069, 23.598], [5.333, 8.783, 16.821], [3.391, 7.153, 19.497], [8.284, 4.612, 17.128], [8.51, 7.073, 23.61], [6.749, 4.59, 21.856], [6.404, 3.889, 16.658], [8.498, 0.457, 22.134], [1.499, 5.696, 22.131], [6.842, 7.587, 16.1], [4.993, 1.819, 23.616], [10.166, 0.715, 17.819], [5.005, 7.07, 23.608], [8.499, 4.267, 23.667], [10.249, 4.584, 21.846], [5.004, 5.828, 19.987], [6.755, 8.367, 23.238], [10.245, 3.113, 23.238], [1.501, 9.51, 23.653], [7.952, 5.964, 15.545], [5.567, 8.017, 12.174], [2.965, 8.991, 18.743], [2.187, 2.046, 13.723], [3.159, 2.32, 19.5], [8.384, 3.049, 18.754], [6.848, 8.733, 14.412], [8.332, 8.791, 16.627], [6.444, 0.701, 15.006], [4.182, 2.082, 15.095], [3.109, 7.358, 15.857], [2.237, 6.511, 11.499], [9.31, 3.466, 12.292], [6.256, 4.591, 13.84], [10.305, 7.316, 14.827], [9.645, 3.705, 16.078]]}, "run_times": ["melt and quench of 2 cells with the learned potential PET-MAD, 64 runs (160 atoms): 1,966 to 6,242 s each on 4 vCPUs (AMD EPYC, Intel Xeon).", "r²SCAN relaxation, 128 runs (160 atoms): 118 to 1,112 s each on 16 vCPUs (AMD EPYC, Intel Xeon).", "HSE06 single point, 4 runs (160 atoms): 519 to 1,405 s each on 16 vCPUs (AMD EPYC, Intel Xeon)."]}